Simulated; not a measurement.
{"formula": "Rb2NiCo2S4", "space_group": "Fmmm", "property": "band gap", "method": {"name": "HSE06, without phonons or spin–orbit coupling", "program": "dft", "known_error": "In our tests on 44 magnetic insulators of 3d metals, HSE06 missed the measured gap, mostly an edge of absorption, by 0.7 eV on average, and was usually too wide."}, "notes": ["Whether the gap is direct is judged in the zone of the magnetic cell, which is twice as large as the crystal's primitive cell and folds its bands.", "HSE06 can open a false gap in a magnetic chalcogenide, pnictide or intermetallic compound of V, Cr, Fe, Co or Ni that is really a metal, or make a real gap far too wide: in one of our tests three times the measured one.", "The remaining notes are on the crystal's structure and ground state.", "r²SCAN's large moments can open a gap in a chalcogenide or pnictide of Fe, Co or Ni that is really a metal, as FeSe is, though a real gap may also be over twice as wide.", "r²SCAN can choose the wrong magnetic order, or give one to a crystal that really has none."], "values": {"band_gap_eV": 2.32, "gap_type": "direct", "least_direct_gap_eV": 2.32}, "structure": {"cell": {"a": 5.77, "b": 9.896, "c": 14.026}, "sites": [["Rb", "8i", 0, 0, 0.3377], ["Ni", "4a", 0, 0, 0], ["Co", "8e", 0.25, 0.25, 0], ["S", "16m", 0, 0.1667, 0.1038]], "relaxed_in": "r²SCAN", "starting_structure": "a calculated one from the Open Quantum Materials Database"}, "ground_state": {"method": "r²SCAN", "program": "dft", "energy_above_hull_meV_per_atom": 38, "band_gap_eV": 0.82, "magnetic_order": "antiferromagnetic"}, "run_times": {"this_property": ["HSE06 single point with band energies (18 atoms, 36 k-points, bands at 6 k-points, spin-polarised): 2.8 min on 16 vCPUs (Intel Xeon)."]}}